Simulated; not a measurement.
{"formula": "CoRuGaGe", "space_group": "F-43m", "property": "orbital make-up of the electronic states", "method": {"name": "r²SCAN, with Löwdin's projections of the states", "program": "our DFT code", "known_error": "In our tests on 61 crystals, our DFT code and VASP agreed within 0.05 eV on a centre and 1 point on a share nine times in ten, but another choice of orbitals often changes a share by 10 to 60% of itself, and typically moves a centre by 0.1 eV, or by 0.3 for an early metal's d and 0.7 for a metal's p."}, "notes": ["Our DFT code projects the states on free atoms' orbitals, made orthogonal by Löwdin's method, and our own script averages over energy, so counts and shares are approximate.", "A shell's centre is the mean energy of the middle 80% of its filled states, over all its element's atoms, and its marks are the means around their 10% and 90% points. Its count includes its share of the bonds, so a formally empty shell has one too.", "Energies are from the Fermi level, and states are counted down to −12 eV, or −17 for Ga 4s, Ga 4p, Ge 4s and Ge 4p. A shell may have gaps between its marks, so its centre is a mean and needn't be a level. Weight in a distant band can pull a mark far out, and the centre too.", "Densities of states are of both spins, and are converged to about 5%, except beside narrow peaks and in dips. Those at the Fermi level are averaged over about 0.1 eV, so beside a steep edge they take in its tail.", "The rest of the states lies in shells that aren't named, such as most elements' outer s, or in no orbital, as between the atoms. Most metals' empty p shells aren't projected on, so their neighbours' counts and shares take in part of that weight.", "The remaining notes are on the crystal's structure and ground state.", "r²SCAN puts the magnetic metals Cr, Fe and Co too low in energy beside many of their compounds, so one that has been made can seem unstable, most of all where that element is among its competing phases.", "r²SCAN can give a metal moments that are too large, or that the real one lacks, and can choose the wrong order."], "caution": "The crystal's structure or ground state is in some doubt; see the notes after the results.", "values": {"filled_shells": {"Co 3d": {"electrons_per_atom": 8.0, "centre_eV": -2.0, "lower_mark_eV": -4.1, "upper_mark_eV": -0.9}, "Ru 4d": {"electrons_per_atom": 7.6, "centre_eV": -2.84, "lower_mark_eV": -6.1, "upper_mark_eV": -1.0}, "Ga 4s": {"electrons_per_atom": 1.1, "centre_eV": -7.95, "lower_mark_eV": -10.8, "upper_mark_eV": -3.8}, "Ga 4p": {"electrons_per_atom": 2.1, "centre_eV": -4.91, "lower_mark_eV": -10.6, "upper_mark_eV": -1.5}, "Ge 4s": {"electrons_per_atom": 1.2, "centre_eV": -10.09, "lower_mark_eV": -12.0, "upper_mark_eV": -5.0}, "Ge 4p": {"electrons_per_atom": 2.7, "centre_eV": -5.06, "lower_mark_eV": -8.5, "upper_mark_eV": -1.9}}, "states_at_the_fermi_level_per_eV_per_atom": 0.3, "mean_states_per_eV_per_atom_in_ranges_from_the_fermi_level": {"−1.5 to 0 eV": 0.85, "−0.3 to 0 eV": 0.26, "0 to 0.3 eV": 0.31, "0 to 1.5 eV": 0.53}, "shares_at_the_fermi_level_percent": {"Ru 4d": 37, "Co 3d": 30, "Ge 4p": 9, "Ga 4p": 8, "Ge 4s": 6, "Ga 4s": 4, "the rest": 6}, "states_at_the_fermi_level_per_eV_per_atom_of_its_element": {"Co 3d": 0.36, "Ru 4d": 0.44, "Ga 4s": 0.051, "Ga 4p": 0.093, "Ge 4s": 0.067, "Ge 4p": 0.1}}, "structure": {"cell": {"a": 5.893}, "sites": [["Co", "4a", 0, 0, 0], ["Ru", "4b", 0.5, 0.5, 0.5], ["Ga", "4c", 0.25, 0.25, 0.25], ["Ge", "4d", 0.75, 0.75, 0.75]], "relaxed_in": "r²SCAN", "starting_structure": "a calculated one from the Alexandria database"}, "ground_state": {"method": "r²SCAN", "program": "our DFT code", "energy_above_hull_meV_per_atom": 138, "magnetic_order": "antiferromagnetic"}, "notes_on_the_results": {"notes": ["Within 1.5 eV of the Fermi level the density of states, per eV and atom and averaged over about 0.1 eV, is highest (1.42) at −0.95 eV. It stays above half of that from −2.73 to −0.73 eV, which reaches beyond those 1.5 eV. Within 1.5 eV of the Fermi level it is lowest (0.24) at −0.25 eV.", "The remaining notes are on the crystal's structure and ground state.", "In its magnetic order, a distortion strains the crystal by up to 0.4%, which is averaged out in the structure that is given."]}, "run_times": {"this_property": ["Our DFT code, r²SCAN single point with density of states (8 atoms, 486 k-points, 2,816-point k-mesh for the density of states, spin-polarised): 65 s on 16 vCPUs (AMD EPYC)."]}}